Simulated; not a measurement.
{"series": "Core levels after adsorption of ZrCl4 on fluorinated crystalline oxides", "what_changes": "the oxide", "about": "These values are gathered from the members' own records, and the series may have further members that aren't given here. A pair of members is compared in the methods that have both. The methods disagree on it if two put it in opposite orders, each by more than any stated margin, and it's otherwise too close to tell if one is within that margin. Signs are counted likewise. A percentage is null where the mean size is within the margin. Agreement between methods doesn't show that they're right.", "quantities": [{"quantity": "Zr 3d5/2 binding energy from the clean face's vacuum level, in eV", "methods_and_checks": ["Plane-wave PAW DFT in VASP 6.6.1, as the difference of total energies with and without a core hole, corrected on a surface for the hole's periodic images. Each functional takes the same structure, which r²SCAN+rVV10 in our DFT code relaxed, mostly from a learned potential's proposal. Each element's binding energies are tied to one measured line, so the functionals' agreement on their size shows little, and it's their changes between members that test them. The runs have a frozen core, and on our test molecules r²SCAN's 2p shifts of Al, Si, P and S were on average 6 to 7% larger than all-electron PySCF's, by up to 0.6 eV, and some metals' were off by as large a share or more. A small shift whose initial- and final-state parts nearly cancel can be off by a larger one. A member with unlike atoms of an element gives the sort that its note names. Unless the quantity names an element, that atom can be of another element from one member to the next, as the one that binds comes first. Outside metals each face has its own zero, its vacuum level, so a change of binding energy between faces includes that of their potentials, and spectra wouldn't show it as it stands. Members can differ in their site and coverage, and their own records have the known errors."], "members": [{"member": "α-cristobalite SiO₂(101) with 4.9 F per nm²", "note": "3d5/2 of Zr in ZrCl4, bonded to 4 Cl, and to F of the surface; its sort is unchecked against measurements", "r²SCAN": 188.77, "HSE06": 188.77, "PBEsol": 188.33}, {"member": "fluorinated monoclinic HfO₂(-111), with 18.3 F per nm²", "note": "3d5/2 of Zr in ZrCl4, bonded to 4 Cl, and to 3 F of the surface; its own record has a doubt; its sort is unchecked against measurements", "r²SCAN": 188.86, "HSE06": 188.92, "PBEsol": 188.4}], "agreement": {"margin": 0.1, "all methods": {"on_each_member's_sign": {"agree": 2, "disagree": 0}, "on_each_pair's_order": {"agree": 0, "disagree": 0, "too_close_to_tell": 1}}, "HSE06 against r²SCAN": {"on_each_member's_sign": {"agree": 2, "disagree": 0}, "on_each_pair's_order": {"agree": 0, "disagree": 0, "too_close_to_tell": 1}, "mean_difference": 0.03, "mean_absolute_difference_as_percent_of_the_mean_size": 0.0, "mean_absolute_difference_in_changes_between_members_as_percent_of_their_mean_size": null}, "PBEsol against r²SCAN": {"on_each_member's_sign": {"agree": 2, "disagree": 0}, "on_each_pair's_order": {"agree": 0, "disagree": 0, "too_close_to_tell": 1}, "mean_difference": -0.45, "mean_absolute_difference_as_percent_of_the_mean_size": 0.2, "mean_absolute_difference_in_changes_between_members_as_percent_of_their_mean_size": null}}}, {"quantity": "shift from free ZrCl4's Zr bonded to 4 Cl, in eV", "methods_and_checks": ["Plane-wave PAW DFT in VASP 6.6.1, as the difference of total energies with and without a core hole, corrected on a surface for the hole's periodic images. Each functional takes the same structure, which r²SCAN+rVV10 in our DFT code relaxed, mostly from a learned potential's proposal. Each element's binding energies are tied to one measured line, so the functionals' agreement on their size shows little, and it's their changes between members that test them. The runs have a frozen core, and on our test molecules r²SCAN's 2p shifts of Al, Si, P and S were on average 6 to 7% larger than all-electron PySCF's, by up to 0.6 eV, and some metals' were off by as large a share or more. A small shift whose initial- and final-state parts nearly cancel can be off by a larger one. A member with unlike atoms of an element gives the sort that its note names. Unless the quantity names an element, that atom can be of another element from one member to the next, as the one that binds comes first. Outside metals each face has its own zero, its vacuum level, so a change of binding energy between faces includes that of their potentials, and spectra wouldn't show it as it stands. Members can differ in their site and coverage, and their own records have the known errors."], "members": [{"member": "α-cristobalite SiO₂(101) with 4.9 F per nm²", "note": "3d5/2 of Zr in ZrCl4, bonded to 4 Cl, and to F of the surface; counted from free ZrCl4's Zr bonded to 4 Cl; its sort is unchecked against measurements", "r²SCAN": -0.58, "HSE06": -0.58, "PBEsol": -0.63}, {"member": "fluorinated monoclinic HfO₂(-111), with 18.3 F per nm²", "note": "3d5/2 of Zr in ZrCl4, bonded to 4 Cl, and to 3 F of the surface; counted from free ZrCl4's Zr bonded to 4 Cl; its own record has a doubt; its sort is unchecked against measurements", "r²SCAN": -0.49, "HSE06": -0.43, "PBEsol": -0.56}], "agreement": {"margin": 0.1, "all methods": {"on_each_member's_sign": {"agree": 2, "disagree": 0}, "on_each_pair's_order": {"agree": 0, "disagree": 0, "too_close_to_tell": 1}}, "HSE06 against r²SCAN": {"on_each_member's_sign": {"agree": 2, "disagree": 0}, "on_each_pair's_order": {"agree": 0, "disagree": 0, "too_close_to_tell": 1}, "mean_difference": 0.03, "mean_absolute_difference_as_percent_of_the_mean_size": 5.6, "mean_absolute_difference_in_changes_between_members_as_percent_of_their_mean_size": null}, "PBEsol against r²SCAN": {"on_each_member's_sign": {"agree": 2, "disagree": 0}, "on_each_pair's_order": {"agree": 0, "disagree": 0, "too_close_to_tell": 1}, "mean_difference": -0.06, "mean_absolute_difference_as_percent_of_the_mean_size": 11.2, "mean_absolute_difference_in_changes_between_members_as_percent_of_their_mean_size": null}}}, {"quantity": "Cl 2p3/2 binding energy from the clean face's vacuum level, in eV", "methods_and_checks": ["Plane-wave PAW DFT in VASP 6.6.1, as the difference of total energies with and without a core hole, corrected on a surface for the hole's periodic images. Each functional takes the same structure, which r²SCAN+rVV10 in our DFT code relaxed, mostly from a learned potential's proposal. Each element's binding energies are tied to one measured line, so the functionals' agreement on their size shows little, and it's their changes between members that test them. The runs have a frozen core, and on our test molecules r²SCAN's 2p shifts of Al, Si, P and S were on average 6 to 7% larger than all-electron PySCF's, by up to 0.6 eV, and some metals' were off by as large a share or more. A small shift whose initial- and final-state parts nearly cancel can be off by a larger one. A member with unlike atoms of an element gives the sort that its note names. Unless the quantity names an element, that atom can be of another element from one member to the next, as the one that binds comes first. Outside metals each face has its own zero, its vacuum level, so a change of binding energy between faces includes that of their potentials, and spectra wouldn't show it as it stands. Members can differ in their site and coverage, and their own records have the known errors."], "members": [{"member": "α-cristobalite SiO₂(101) with 4.9 F per nm²", "note": "2p3/2 of Cl in ZrCl4, bonded to Zr; its sort is unchecked against measurements", "r²SCAN": 205.22, "HSE06": 205.24, "PBEsol": 205.21}, {"member": "fluorinated monoclinic HfO₂(-111), with 18.3 F per nm²", "note": "2p3/2 of Cl in ZrCl4, bonded to Zr, and to Hf of the surface; its own record has a doubt; its sort is unchecked against measurements", "r²SCAN": 204.75, "HSE06": 204.83, "PBEsol": 204.72}], "agreement": {"margin": 0.1, "all methods": {"on_each_member's_sign": {"agree": 2, "disagree": 0}, "on_each_pair's_order": {"agree": 1, "disagree": 0}}, "HSE06 against r²SCAN": {"on_each_member's_sign": {"agree": 2, "disagree": 0}, "on_each_pair's_order": {"agree": 1, "disagree": 0}, "mean_difference": 0.05, "mean_absolute_difference_as_percent_of_the_mean_size": 0.0, "mean_absolute_difference_in_changes_between_members_as_percent_of_their_mean_size": 12.8}, "PBEsol against r²SCAN": {"on_each_member's_sign": {"agree": 2, "disagree": 0}, "on_each_pair's_order": {"agree": 1, "disagree": 0}, "mean_difference": -0.02, "mean_absolute_difference_as_percent_of_the_mean_size": 0.0, "mean_absolute_difference_in_changes_between_members_as_percent_of_their_mean_size": 4.3}}}, {"quantity": "shift from free ZrCl4's Cl bonded to Zr, in eV", "methods_and_checks": ["Plane-wave PAW DFT in VASP 6.6.1, as the difference of total energies with and without a core hole, corrected on a surface for the hole's periodic images. Each functional takes the same structure, which r²SCAN+rVV10 in our DFT code relaxed, mostly from a learned potential's proposal. Each element's binding energies are tied to one measured line, so the functionals' agreement on their size shows little, and it's their changes between members that test them. The runs have a frozen core, and on our test molecules r²SCAN's 2p shifts of Al, Si, P and S were on average 6 to 7% larger than all-electron PySCF's, by up to 0.6 eV, and some metals' were off by as large a share or more. A small shift whose initial- and final-state parts nearly cancel can be off by a larger one. A member with unlike atoms of an element gives the sort that its note names. Unless the quantity names an element, that atom can be of another element from one member to the next, as the one that binds comes first. Outside metals each face has its own zero, its vacuum level, so a change of binding energy between faces includes that of their potentials, and spectra wouldn't show it as it stands. Members can differ in their site and coverage, and their own records have the known errors."], "members": [{"member": "α-cristobalite SiO₂(101) with 4.9 F per nm²", "note": "2p3/2 of Cl in ZrCl4, bonded to Zr; counted from free ZrCl4's Cl bonded to Zr; its sort is unchecked against measurements", "r²SCAN": -0.78, "HSE06": -0.78, "PBEsol": -0.8}, {"member": "fluorinated monoclinic HfO₂(-111), with 18.3 F per nm²", "note": "2p3/2 of Cl in ZrCl4, bonded to Zr, and to Hf of the surface; counted from free ZrCl4's Cl bonded to Zr; its own record has a doubt; its sort is unchecked against measurements", "r²SCAN": -1.25, "HSE06": -1.2, "PBEsol": -1.29}], "agreement": {"margin": 0.1, "all methods": {"on_each_member's_sign": {"agree": 2, "disagree": 0}, "on_each_pair's_order": {"agree": 1, "disagree": 0}}, "HSE06 against r²SCAN": {"on_each_member's_sign": {"agree": 2, "disagree": 0}, "on_each_pair's_order": {"agree": 1, "disagree": 0}, "mean_difference": 0.025, "mean_absolute_difference_as_percent_of_the_mean_size": 2.5, "mean_absolute_difference_in_changes_between_members_as_percent_of_their_mean_size": 10.6}, "PBEsol against r²SCAN": {"on_each_member's_sign": {"agree": 2, "disagree": 0}, "on_each_pair's_order": {"agree": 1, "disagree": 0}, "mean_difference": -0.03, "mean_absolute_difference_as_percent_of_the_mean_size": 3.0, "mean_absolute_difference_in_changes_between_members_as_percent_of_their_mean_size": 4.3}}}]}